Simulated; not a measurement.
{"material": "Mo(110) on ScPO₄(100) (zircon structure)", "family": "metal films on oxides and halides", "design": {"metal": "Mo(110)", "substrate": "ScPO4(100)"}, "interface": "Mo(110) on ScPO₄(100) (zircon structure)", "metal_structure": "bcc", "model": "A clean film on a clean face, at 0 K. It is strained to a common cell with at least six of its atoms to a layer, and never to a smaller one or a multiple of that, even where the two lattices match, so it usually meets the face at many different sites. The work of adhesion is the work to part them, or twice the metal's surface energy if that is less. The contact angle follows from it by the Young–Dupré equation.", "method": "r²SCAN+rVV10 with PAW at 450 eV, in the DFT code. The learned potential PET-MAD searched for the face's reconstruction and the film's placing, and DFT relaxed the lowest that it found, with the ceramic's lower half held and the film's outer layers rigid. There is no dipole correction. Each material's crystal and surface energy, and an insulator's band edges, were calculated once beforehand, and aren't among this design's timed runs.", "check_against_measurements": {"summary": "The work of adhesion was compared with published wetting, mostly read at second hand (Harding 1970, Ogino 1973, Li 1992, Gladkikh 2015, and others). Nearly all is of liquid drops, whose works were divided by 0.78, the median ratio of the liquids' measured tensions to the calculated surface energies. On 46 pairs, changes were 0.73 J/m² off, against 0.84 for predicting none, but changes of substrate alone were no better than predicting none, and Fe, Co and Ni on silica came out about 1 J/m² too low. So the least change is supported only for a change of metal. A single contact angle, fitted to all pairs, does better, at 0.60. Pairs that reacted in the laboratory were left out, though some are allowed here, such as Ti on MgO. The angle was not scored, and the height and the barrier are unchecked. Three pairs that were found later, on Y₂O₃ and BaTiO₃, were missed by 0.4 to 0.6 J/m², and leave those figures nearly as they are. Only 16 of the listed crystals were compared, so the rest are unchecked, as are films of Sb, Bi and compounds.", "properties": {"work of adhesion": {"bar": "missed, with an error in a change of 0.73 J/m² where at most 0.45 was allowed, and 73% of signs right where 80% were needed", "least_change_taken_as_resolved": "0.8 J/m²"}}, "failed": {"a work of adhesion's change between two substrates": "an error in a change of 0.68 J/m², against a bar of 0.45 and 0.60 for predicting no change"}}, "work_of_adhesion_J_per_m2": 1.07, "work_to_part_J_per_m2": 1.07, "work_to_part_before_sides_relax_J_per_m2": 1.39, "work_to_part_by_PET_MAD_J_per_m2": 0.71, "contact_angle_degrees": 133, "metal_surface_energy_J_per_m2": 3.37, "ceramic_surface_energy_mean_of_both_faces_J_per_m2": 0.94, "first_layer_above_highest_ceramic_atom_angstrom": 2.03, "first_layer_to_nearest_ceramic_atom": {"Mo–O": {"least_angstrom": 2.11, "mean_angstrom": 2.81}, "Mo–Sc": {"least_angstrom": 3.45, "mean_angstrom": 3.65}, "Mo–P": {"least_angstrom": 3.48, "mean_angstrom": 3.67}}, "in_the_top_angstrom_of_a_cell_of_the_bare_face": "2 O", "area_angstrom2": 76.0, "film_principal_strains": [0.0353, -0.0447], "angle_as_laid_between_film_shortest_in_plane_bond_and_face_shortest_repeat_degrees": 40.4, "k_mesh": [4, 2, 1], "electron_barrier_with_HSE06_edges_eV": 1.92, "ceramic_HSE06_gap_on_its_mesh_eV": 6.75, "barrier_range_over_the_middle_atoms_eV": 0.19, "barrier_definition": "The bulk's HSE06 conduction edge, lined up on the electrostatic potential at the slab's middle atoms, less the slab's r²SCAN+rVV10 Fermi level. The range is the span of those atoms' line-ups. That span is between single sites of a thin, relaxed slab, and isn't the mean's error. In 173 test designs the innermost atoms alone moved the mean by at most about 0.25 eV.", "bulk_HSE06_and_r2SCAN_edges_seconds_on_16_CPUs": 99, "crystals": ["ScPO₄ is indexed in I41/amd, with a = 6.565 Å, c = 5.790 Å, as DFT relaxed it. It started from the Crystallography Open Database's entry 9001949, which PET-MAD relaxed first."], "structure_relaxed_by_PET_MAD": {"cell_angstrom": [[0.0, 6.565, 0.0], [-11.579, 0.0, 0.0], [0.0, 0.0, 28.634]], "elements": ["O", "O", "O", "O", "Sc", "Sc", "Sc", "Sc", "P", "P", "O", "O", "P", "P", "O", "O", "O", "O", "O", "O", "O", "O", "O", "O", "O", "O", "O", "O", "Sc", "Sc", "Sc", "Sc", "P", "P", "P", "P", "O", "O", "O", "O", "O", "O", "O", "O", "O", "O", "O", "O", "O", "O", "O", "O", "Sc", "Sc", "Sc", "Sc", "P", "P", "P", "P", "O", "O", "O", "O", "O", "O", "O", "O", "O", "O", "O", "O", "Mo", "Mo", "Mo", "Mo", "Mo", "Mo", "Mo", "Mo", "Mo", "Mo", "Mo", "Mo", "Mo", "Mo", "Mo", "Mo", "Mo", "Mo", "Mo", "Mo", "Mo", "Mo", "Mo", "Mo", "Mo", "Mo", "Mo", "Mo", "Mo", "Mo", "Mo", "Mo", "Mo", "Mo", "Mo", "Mo", "Mo", "Mo", "Mo", "Mo", "Mo", "Mo", "Mo", "Mo"], "positions_angstrom": [[-1.841, 0.001, 5.501], [-7.631, 0.001, 5.501], [-2.501, 3.282, 5.5], [-8.291, 3.282, 5.5], [-4.249, 3.284, 6.745], [-10.039, 3.284, 6.745], [-5.882, 0.0, 6.744], [-0.093, 0.0, 6.744], [-2.889, 0.0, 6.591], [-8.678, 0.0, 6.591], [-3.914, 5.397, 6.571], [-9.703, 5.397, 6.571], [-1.454, 3.283, 6.59], [-7.244, 3.283, 6.59], [-3.911, 1.169, 6.576], [-9.701, 1.169, 6.576], [-0.43, 2.115, 6.573], [-6.219, 2.115, 6.573], [-0.43, 4.452, 6.573], [-6.22, 4.452, 6.573], [-1.984, 6.563, 7.872], [-7.774, 6.563, 7.872], [-2.358, 3.284, 7.872], [-8.148, 3.284, 7.872], [-5.323, 6.564, 8.785], [-11.112, 6.564, 8.785], [-4.81, 3.283, 8.785], [-10.6, 3.283, 8.785], [-1.448, 0.0, 9.972], [-7.237, 0.0, 9.972], [-2.895, 3.282, 9.972], [-8.685, 3.282, 9.972], [-5.79, 3.282, 9.972], [-0.0, 3.282, 9.972], [-4.342, 0.0, 9.972], [-10.132, 0.0, 9.972], [-0.975, 4.47, 9.972], [-6.765, 4.47, 9.972], [-3.367, 5.378, 9.972], [-9.157, 5.378, 9.972], [-0.975, 2.095, 9.972], [-6.765, 2.095, 9.972], [-3.367, 1.187, 9.972], [-9.157, 1.187, 9.972], [-4.834, 3.299, 11.188], [-10.617, 3.296, 11.183], [-5.305, -0.013, 11.183], [-11.088, -0.014, 11.188], [-2.389, 3.32, 12.069], [-8.213, 3.324, 12.131], [-1.952, 6.526, 12.074], [-7.711, 6.526, 12.129], [-4.334, 3.279, 13.292], [-10.13, 3.28, 13.268], [-5.79, 6.574, 13.266], [-0.01, 6.575, 13.294], [-2.914, 6.572, 13.257], [-8.684, 6.583, 13.305], [-1.428, 3.28, 13.253], [-7.238, 3.269, 13.306], [-3.898, 1.185, 13.248], [-9.676, 1.183, 13.252], [-0.443, 2.102, 13.258], [-6.245, 2.105, 13.255], [-3.89, 5.385, 13.375], [-9.631, 5.38, 13.403], [-0.455, 4.469, 13.37], [-6.292, 4.472, 13.405], [-1.891, 6.618, 14.402], [-7.686, 6.718, 14.5], [-2.454, 3.239, 14.398], [-8.235, 3.141, 14.505], [-6.953, 5.856, 16.445], [-7.979, 8.232, 16.355], [-10.13, 6.418, 16.542], [-9.0, 10.61, 16.444], [-11.152, 8.798, 16.517], [-13.264, 7.058, 16.448], [-12.083, 11.185, 16.52], [-14.269, 9.406, 16.443], [-16.373, 7.669, 16.521], [-15.443, 11.84, 16.516], [-5.822, 10.058, 16.552], [-5.341, 5.566, 18.665], [-6.427, 7.929, 18.615], [-8.495, 6.143, 18.639], [-7.475, 10.325, 18.642], [-9.542, 8.541, 18.614], [-11.668, 6.736, 18.665], [-10.628, 10.907, 18.66], [-12.731, 9.118, 18.663], [-14.82, 7.356, 18.663], [-13.776, 11.52, 18.64], [-15.884, 9.738, 18.668], [-6.931, 5.849, 20.911], [-7.983, 8.236, 20.911], [-10.089, 6.446, 20.911], [-9.036, 10.624, 20.911], [-11.141, 8.833, 20.911], [-13.247, 7.043, 20.911], [-12.194, 11.22, 20.911], [-14.299, 9.43, 20.911], [-16.405, 7.639, 20.911], [-15.352, 11.817, 20.911], [-5.878, 10.027, 20.911], [-5.352, 5.55, 23.134], [-6.404, 7.938, 23.134], [-8.51, 6.147, 23.134], [-7.457, 10.325, 23.134], [-9.562, 8.535, 23.134], [-11.668, 6.744, 23.134], [-10.615, 10.922, 23.134], [-12.72, 9.131, 23.134], [-14.826, 7.341, 23.134], [-13.773, 11.519, 23.134], [-15.878, 9.728, 23.134]]}, "structure_relaxed_by_DFT": {"cell_angstrom": [[0.0, 6.565, 0.0], [-11.579, 0.0, 0.0], [0.0, 0.0, 28.634]], "elements": ["O", "O", "O", "O", "Sc", "Sc", "Sc", "Sc", "P", "P", "O", "O", "P", "P", "O", "O", "O", "O", "O", "O", "O", "O", "O", "O", "O", "O", "O", "O", "Sc", "Sc", "Sc", "Sc", "P", "P", "P", "P", "O", "O", "O", "O", "O", "O", "O", "O", "O", "O", "O", "O", "O", "O", "O", "O", "Sc", "Sc", "Sc", "Sc", "P", "P", "P", "P", "O", "O", "O", "O", "O", "O", "O", "O", "O", "O", "O", "O", "Mo", "Mo", "Mo", "Mo", "Mo", "Mo", "Mo", "Mo", "Mo", "Mo", "Mo", "Mo", "Mo", "Mo", "Mo", "Mo", "Mo", "Mo", "Mo", "Mo", "Mo", "Mo", "Mo", "Mo", "Mo", "Mo", "Mo", "Mo", "Mo", "Mo", "Mo", "Mo", "Mo", "Mo", "Mo", "Mo", "Mo", "Mo", "Mo", "Mo", "Mo", "Mo", "Mo", "Mo"], "positions_angstrom": [[-1.841, 0.001, 5.501], [-7.631, 0.001, 5.501], [-2.501, 3.282, 5.5], [-8.291, 3.282, 5.5], [-4.249, 3.284, 6.745], [-10.039, 3.284, 6.745], [-5.882, 0.0, 6.744], [-0.093, 0.0, 6.744], [-2.889, 0.0, 6.591], [-8.678, 0.0, 6.591], [-3.914, 5.397, 6.571], [-9.703, 5.397, 6.571], [-1.454, 3.283, 6.59], [-7.244, 3.283, 6.59], [-3.911, 1.169, 6.576], [-9.701, 1.169, 6.576], [-0.43, 2.115, 6.573], [-6.219, 2.115, 6.573], [-0.43, 4.452, 6.573], [-6.22, 4.452, 6.573], [-1.984, 6.563, 7.872], [-7.774, 6.563, 7.872], [-2.358, 3.284, 7.872], [-8.148, 3.284, 7.872], [-5.323, 6.564, 8.785], [-11.112, 6.564, 8.785], [-4.81, 3.283, 8.785], [-10.6, 3.283, 8.785], [-1.448, 0.0, 9.972], [-7.237, 0.0, 9.972], [-2.895, 3.282, 9.972], [-8.685, 3.282, 9.972], [-5.79, 3.282, 9.972], [-0.0, 3.282, 9.972], [-4.342, 0.0, 9.972], [-10.132, 0.0, 9.972], [-0.975, 4.47, 9.972], [-6.765, 4.47, 9.972], [-3.367, 5.378, 9.972], [-9.157, 5.378, 9.972], [-0.975, 2.095, 9.972], [-6.765, 2.095, 9.972], [-3.367, 1.187, 9.972], [-9.157, 1.187, 9.972], [-4.82, 3.298, 11.166], [-10.609, 3.296, 11.166], [-5.311, -0.013, 11.167], [-11.102, -0.015, 11.167], [-2.399, 3.322, 12.044], [-8.221, 3.339, 12.09], [-1.947, 6.537, 12.047], [-7.701, 6.514, 12.088], [-4.329, 3.276, 13.283], [-10.122, 3.271, 13.294], [-5.8, 6.583, 13.293], [-0.012, 6.582, 13.283], [-2.909, 6.578, 13.235], [-8.686, 6.579, 13.257], [-1.434, 3.283, 13.231], [-7.235, 3.273, 13.258], [-3.896, 1.186, 13.221], [-9.667, 1.185, 13.181], [-0.448, 2.109, 13.213], [-6.255, 2.102, 13.18], [-3.868, 5.382, 13.35], [-9.637, 5.38, 13.357], [-0.475, 4.479, 13.344], [-6.283, 4.471, 13.36], [-1.884, 6.638, 14.381], [-7.698, 6.712, 14.458], [-2.458, 3.226, 14.377], [-8.221, 3.141, 14.462], [-6.942, 5.862, 16.462], [-7.972, 8.232, 16.356], [-10.1, 6.423, 16.553], [-9.001, 10.604, 16.461], [-11.134, 8.799, 16.535], [-13.237, 7.06, 16.442], [-12.104, 11.193, 16.54], [-14.283, 9.398, 16.439], [-16.384, 7.665, 16.536], [-15.412, 11.828, 16.54], [-5.84, 10.043, 16.547], [-5.324, 5.553, 18.684], [-6.407, 7.93, 18.649], [-8.486, 6.144, 18.67], [-7.458, 10.32, 18.669], [-9.536, 8.536, 18.65], [-11.646, 6.736, 18.69], [-10.616, 10.909, 18.682], [-12.717, 9.113, 18.686], [-14.808, 7.35, 18.686], [-13.759, 11.511, 18.655], [-15.876, 9.727, 18.694], [-6.919, 5.845, 20.916], [-7.972, 8.232, 20.916], [-10.077, 6.442, 20.916], [-9.025, 10.62, 20.916], [-11.13, 8.829, 20.916], [-13.235, 7.039, 20.916], [-12.183, 11.216, 20.916], [-14.288, 9.426, 20.916], [-16.393, 7.635, 20.916], [-15.341, 11.813, 20.916], [-5.867, 10.023, 20.916], [-5.34, 5.546, 23.139], [-6.393, 7.934, 23.139], [-8.498, 6.143, 23.139], [-7.446, 10.321, 23.139], [-9.551, 8.531, 23.139], [-11.656, 6.74, 23.139], [-10.604, 10.918, 23.139], [-12.709, 9.127, 23.139], [-14.814, 7.337, 23.139], [-13.762, 11.515, 23.139], [-15.867, 9.724, 23.139]]}, "run_times": ["search of a film's placings with PET-MAD (116 atoms): 68 s on 16 vCPUs (Intel Xeon).", "r²SCAN+rVV10 relaxation of a slab, 5 runs (44 to 116 atoms): 21 to 400 s each on 16 vCPUs (AMD EPYC, Intel Xeon).", "r²SCAN+rVV10 levels of a slab (116 atoms): 56 s on 16 vCPUs (AMD EPYC)."]}